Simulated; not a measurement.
{"formula": "La2ReO5", "space_group": "I4/m", "property": "electric field gradients and quadrupole couplings", "method": {"name": "r²SCAN", "program": "dft", "known_error": "In our tests on 74 crystals, 83 quadrupole couplings of various elements lay typically 10% from the measured ones, and within 25% four times in five, though small ones can be far off."}, "notes": ["The gradients are for atoms at rest. Vzz is the tensor's principal value of largest size. A coupling is the size of eQVzz/h, for the isotope's tabulated quadrupole moment Q (Stone, IAEA, INDC(NDS)-0833, 2021). A site's number counts its element's sites in the structure's order. The gradients are calculated with harder PAW data than usual, which can change the gradients at elements other than Re by about a tenth.", "Spin–orbit coupling is left out, which can move the gradients at and beside Re. In our tests it moved some heavy elements' by next to nothing, and Bi's in Bi₂Se₃ by over half.", "The remaining notes are on the crystal's structure and ground state.", "The gap in r²SCAN is typically 20 to 30% too narrow, by our tests.", "With spin–orbit coupling a gap in r²SCAN is usually too narrow, so it needn't be nearer the real one than the gap without."], "structure": {"cell": {"a": 8.943, "c": 6.032}, "sites": [["La", "8h", 0.106, 0.3181, 0], ["Re", "4e", 0, 0, 0.314], ["O", "4d", 0, 0.5, 0.25], ["O", "16i", 0.0947, 0.8134, 0.242]], "relaxed_in": "r²SCAN", "starting_structure": "a calculated one from the Materials Project"}, "values": {"sites": {"La": {"Vzz_1e21_V_per_m2": 5.2, "asymmetry": 0.72, "isotope": "139La", "quadrupole_coupling_size_MHz": 25.9, "highest_NQR_line_MHz": 5.24}, "Re": {"Vzz_1e21_V_per_m2": 51.4, "asymmetry": 0.0, "Vzz_axis": "along c", "isotope": "187Re", "quadrupole_coupling_size_MHz": 2411, "highest_NQR_line_MHz": 723}, "O1": {"Vzz_1e21_V_per_m2": 0.2, "asymmetry": 0.0, "isotope": "17O", "quadrupole_coupling_size_MHz": 0.125, "highest_NQR_line_MHz": 0.037}, "O2": {"Vzz_1e21_V_per_m2": 3.12, "asymmetry": 0.73, "isotope": "17O", "quadrupole_coupling_size_MHz": 1.93, "highest_NQR_line_MHz": 0.534}}}, "ground_state": {"method": "r²SCAN", "program": "dft", "energy_above_hull_meV_per_atom": 0, "magnetic_order": "none"}, "notes_on_the_results": {"notes": ["By Löwdin's projections, Re's d orbitals hold 5.05 electrons, and dxy + dx²−y² − (dxz + dyz)/2 − dz² is −0.78, with z along the axis of Vzz. These counts move charge from anions to cations, so they compare only between sites with like neighbours, and to about 0.03 electron. A positive imbalance makes Vzz more positive, but uneven p orbitals, which aren't counted, often outweigh it."]}, "run_times": {"this_property": ["r²SCAN single point with electric field gradients (16 atoms, 192 k-points, 800 eV cutoff): 41 s on 4 vCPUs (AMD EPYC).", "r²SCAN single point (16 atoms, 192 k-points): 22 s on 4 vCPUs (AMD EPYC).", "Together these used 4.2 vCPU-minutes."]}}